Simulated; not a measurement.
{"formula": "Li2PbSiSe3S", "space_group": "Cm", "property": "spin–orbit splittings at the band edges", "method": {"name": "r²SCAN with spin–orbit coupling", "program": "dft", "known_error": "In our tests on 11 semiconductors with no atom heavier than tellurium, r²SCAN's split-off energies were typically 5% under the measured ones (in Carrier and Wei, arXiv:cond-mat/0403409), while its gaps are usually too narrow, and its spin splittings have had only one test against measurement (Sakano et al., arXiv:1205.3005)."}, "notes": ["The bands, and so the gap, were made self-consistent with spin–orbit coupling, with no atom moved.", "Coordinates of k are in the reciprocal axes of the conventional cell.", "The remaining notes are on the crystal's structure and ground state.", "The gap in r²SCAN is typically 20 to 30% too narrow, by our tests.", "With spin–orbit coupling a gap in r²SCAN is usually too narrow, so it needn't be nearer the real one than the gap without."], "values": {"r²SCAN_gap_without_the_coupling_eV": 2.18, "r²SCAN_gap_with_the_coupling_eV": 1.46, "valence_top_at": "near k = (1, 0.04, −0.5)", "conduction_bottom_at": "near k = (0.1, 0.73, 0.31)", "valence_spin_splitting_meV": 11, "valence_spin_splitting_coefficient_α_eV_Å": 0.2, "conduction_spin_splitting_meV": 750}, "structure": {"cell": {"a": 8.153, "b": 9.541, "c": 6.202, "beta": 130.46}, "sites": [["Li", "4b", 0, 0.2422, 0], ["Pb", "2a", 0.4722, 0, 0.4612], ["Si", "2a", 0.9968, 0, 0.5253], ["Se", "2a", 0.6393, 0, 0.1348], ["Se", "4b", 0.1472, 0.1954, 0.507], ["S", "2a", 0.0401, 0, 0.9034]], "relaxed_in": "r²SCAN", "starting_structure": "a calculated one from the Open Quantum Materials Database"}, "ground_state": {"method": "r²SCAN", "program": "dft", "energy_above_hull_meV_per_atom": 14, "magnetic_order": "none"}, "notes_on_the_results": {"notes": ["Without the coupling, neither edge is a threefold level that lies clear of the other bands, so no split-off energy is given.", "Spins at the valence edge: the band's two branches lie 11 meV apart. The edge lies 0.027 Å⁻¹ from the zone-boundary point k = (1, 0, −0.5), where time reversal makes them meet, and 2.2 meV higher than the band there. Near that point they part by 2αk, with a linear coefficient α of 0.20 eV Å along [0 1 0], 0.07 along [1 0 −3], and next to nothing at right angles to both. The spins mix Rashba's pattern with Dresselhaus's. Their component along any one axis makes up at most 90% of their squared length, with each direction of k weighted by its splitting squared. Rashba's pattern makes up 23% of the spins' squared length, with the same weights.", "Spins at the conduction edge: the band's two branches lie 751 meV apart. The edge is a valley away from the k-points at which time reversal makes them meet, so it has no linear coefficient."]}, "run_times": {"this_property": ["r²SCAN+SOC single point with band energies (8 atoms, 60 k-points, with a search for the band edges over many further k-points): 13 s on 16 vCPUs (AMD EPYC)."]}}